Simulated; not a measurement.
{"formula": "LaCo2SbN", "space_group": "Cmcm", "property": "relaxed structure and formation energy", "method": {"name": "r²SCAN", "program": "dft", "known_error": "On magnetic metals in our tests, it missed measured formation enthalpies by 0.08 eV per atom and volumes by 2% on average. Its competing phases and elements may have used any of our builds. Put on one zero, their energies agreed within 0.13 meV per atom in nine of ten, but about one magnetic run in fifty ended in another state."}, "notes": ["A learned potential took the relaxation's first steps, and DFT finished it. No distortion of lower symmetry was looked for, except any that an order of spins or orbitals brings, so the crystal may be unstable against one.", "The values with spin–orbit coupling rest on a further run, with no atom moved and the spins started along c. All the others leave it out.", "The hull is built from a list of measured and predicted phases of these elements, in the same method. Most of those were relaxed by a learned potential and then loosely by DFT, which in a few left the potential's cell as it was.", "In our tests the cohesive energies of 22 transition metals missed by 0.4 eV per atom on average, and a compound carries its elements' errors in proportion.", "The states at the Fermi level are averaged over about 0.1 eV.", "Our list of phases has no other structure of this formula, so none was compared.", "r²SCAN can give a metal moments that are too large, or that the real one lacks, and can choose the wrong order.", "r²SCAN puts the magnetic metals Cr, Fe and Co too low in energy beside many of their compounds, so this crystal's energy above the hull may be too high."], "values": {"formation_energy_eV_per_atom": -0.591, "energy_above_hull_meV_per_atom": 74, "cohesive_energy_eV_per_atom": 4.73, "band_gap_eV": 0.0, "states_at_fermi_level_per_eV_per_atom": 0.52, "unenhanced_sommerfeld_coefficient_mJ_per_K2_per_mol_of_atoms": 1.23, "density_g_per_cm3": 8.01, "volume_Å3_per_atom": 16.27, "magnetic_order": "antiferromagnetic", "kind_of_order_is_decided_in_this_method": true, "net_moment_μB_per_formula_unit": 0.0, "formation_energy_with_spin_orbit_eV_per_atom": -0.59, "band_gap_with_spin_orbit_eV": 0.0, "states_at_fermi_level_with_spin_orbit_per_eV_per_atom": 0.52, "dimensions_of_bonding": 3, "is_polar": false, "nearest_neighbours_Å": {"Co–N": 1.83, "Co–Sb": 2.55, "La–N": 2.69}, "neighbours": {"La": "4 N at 2.69 Å, 8 Co (4 at 3.17 and 4 at 3.32 Å), 3 Sb (1 at 3.22 and 2 at 3.29 Å) and 2 La at 3.70 Å", "Co": "1 N at 1.83 Å, 3 Sb (1 at 2.55 and 2 at 2.57 Å), 3 Co (1 at 2.80 and 2 at 3.10 Å) and 4 La (2 at 3.17 and 2 at 3.32 Å)", "Sb": "6 Co (2 at 2.55 and 4 at 2.57 Å) and 3 La (1 at 3.22 and 2 at 3.29 Å)", "N": "2 Co at 1.83 Å (180° apart) and 4 La at 2.69 Å [NCo₂La₄ octahedron, angles 87 to 93°]"}, "shortest_distances_of_other_pairs_Å": {"Sb–Sb": 3.9}, "lowest_mixture_of_other_formulas": [{"formula": "La2CoN3", "space_group": "Immm", "share_of_atoms": 0.3, "formation_energy_eV_per_atom": -1.063, "structure_is_from": "OQMD"}, {"formula": "Co", "share_of_atoms": 0.3}, {"formula": "CoSb3", "space_group": "Im-3", "share_of_atoms": 0.2, "formation_energy_eV_per_atom": -0.142, "structure_is_from": "the Materials Project"}, {"formula": "La2SbN", "space_group": "P4/nmm", "share_of_atoms": 0.2, "formation_energy_eV_per_atom": -1.586, "structure_is_by_analogy": true}], "energy_above_that_mixture_meV_per_atom": 74}, "structure": {"cell": {"a": 3.9, "b": 11.737, "c": 7.108}, "sites": [["La", "4c", 0, 0.4565, 0.25], ["Co", "8f", 0, 0.1522, 0.0528], ["Sb", "4c", 0, 0.7306, 0.25], ["N", "4a", 0, 0, 0]], "relaxed_in": "r²SCAN", "before_relaxation": {"source": "a calculated one, made by putting other elements into a structure from the Materials Project or the Crystallography Open Database and relaxing it with the learned potential PET-OMat", "space_group": "Cmcm", "cell": {"a": 3.961, "b": 11.743, "c": 7.051}, "sites": [["La", "4c", 0, 0.4566, 0.25], ["Co", "8f", 0, 0.1479, 0.0552], ["Sb", "4c", 0, 0.7306, 0.25], ["N", "4a", 0, 0, 0]]}}, "notes_on_the_results": {"notes": ["Through its 4 N, La shares edges with 4 La, and corners with 4 La (La–N–La 180°). That count leaves out Co and Sb.", "The formation energy is relative to double hcp La, ferromagnetic fcc Co (lower in r²SCAN than its usual form), rhombohedral Sb and N₂ molecules."]}, "run_times": {"relaxation_and_ground_state": ["r²SCAN single point, 6 runs (10 atoms): from 14 s (300 k-points, light settings) to 62 s (300 k-points, spin-polarised, light settings) on 4 vCPUs (AMD EPYC), summing to 3.1 min.", "r²SCAN single point, 13 runs (spin-polarised): from 8 s (20 atoms, 150 k-points, light settings) to 24 s (10 atoms, 540 k-points) on 16 vCPUs (AMD EPYC), summing to 3.1 min.", "r²SCAN relaxation, 5 runs (10 atoms, 240 k-points, spin-polarised): from 15 s (7 steps) to 61 s (2 steps) on 16 vCPUs, summing to 2.3 min.", "r²SCAN single point with band energies (10 atoms, 540 k-points, bands at 377 k-points, spin-polarised): 34 s on 16 vCPUs (AMD EPYC).", "r²SCAN single point with density of states (10 atoms, 108 k-points, 864-point k-mesh for the density of states, spin-polarised): 16 s on 16 vCPUs (AMD EPYC).", "r²SCAN+SOC single point with density of states (10 atoms, 108 k-points, 864-point k-mesh for the density of states): 40 s on 16 vCPUs (AMD EPYC).", "Together these used 2.1 vCPU-hours."]}}